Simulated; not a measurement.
{"material": "amorphous Hf₆₀Zr₄₀ oxide", "family": "amorphous high-κ oxides", "design": {"base": "Hf", "second": "Zr", "second_percent": 40, "third": null, "third_percent": 0, "fourth": null, "fourth_percent": 0, "nitrogen": 0}, "nominal_atomic_percent": {"Hf": 20.0, "O": 66.67, "Zr": 13.33}, "method": "One cell of this glass, which learned potentials quenched from the melt and DFT then relaxed. One cell's values scatter about the glass's. Springs kept the hot anions from pairing. So fast a quench leaves more disorder than a real glass has, and the composition may really crystallise or unmix. VASP then calculated the cells in r²SCAN+rVV10 at one k-point, without spin. A cell counts as relaxed if no force is over 0.15 eV/Å. A learned potential proposes how the ions follow a strain or a field, and directions in which it slides are pinned. That can leave one cell's modulus a fifth too high. The moduli are Voigt's averages, an upper bound. Neighbours are counted within 1.32 times the cation's usual distance to its three nearest anions, and their means are over the cations. The mean bond length averages each kind of bond's median. The formation energy is from the elements' crystals and molecules, whose runs had their own cutoff and k-meshes, with no correction. The electrons' responses are plain r²SCAN's. The spectrum is of independent electrons on a finer mesh, with the empty bands raised by HSE06's shift. Tauc's line is fitted where α is 30,000 to 200,000 per cm, and no gap is given where it ends well below the cells' lowest transitions. The index is at 633 nm, from ε∞ in a finite field, with that spectrum's dispersion.", "check_against_measurements": {"summary": "Against measurements on dense films and bulk glasses of oxides and oxynitrides, this method's mean error, and its root-mean-square error in a change, were: density 1% low and 5% (45 cases); Young's modulus 18% low and 21% (29 cases); index 1% high and 3% (34 cases); dielectric constant κ 3% low and 37% (76 cases); Tauc gap 13% low and 23% (31 cases, and 1 with no value). Over amorphous materials of all sorts, they were 1% high and 2% for 50 bond lengths, and 1% high and 13% for 53 coordination numbers. No formation energy or thermal conductivity was compared.", "properties": {"density": {"bar": "met", "least_change_taken_as_resolved": "12%"}, "Young's modulus": {"bar": "missed, with an error in a change of 21% (23% among films), against a bar of 11% and 64% for predicting no change", "least_change_taken_as_resolved": "26%"}, "refractive index": {"bar": "missed, with an error in a change of 4.1% among films, against a bar of 3.5% and 19% for predicting no change", "least_change_taken_as_resolved": "7%"}, "dielectric constant κ": {"bar": "missed, with an error in a change of 37% (45% among films), against a bar of 15% and 90% for predicting no change", "least_change_taken_as_resolved": "57%"}, "Tauc gap": {"bar": "missed, with an error in a change of 23%, against a bar of 9% and 39% for predicting no change", "least_change_taken_as_resolved": "26%"}, "mean bond length": {"bar": "missed, with an error in a change of 2.7% among films, against a bar of 2% and 22% for predicting no change", "least_change_taken_as_resolved": "4%"}, "mean coordination number": {"bar": "missed, with an error in a change of 13% (15% among films), against a bar of 10% and 69% for predicting no change", "least_change_taken_as_resolved": "17%"}}}, "known_limit": "In the comparison with measurements, five of nine films with much La or Zr had a calculated κ of 1.6 to 1.8 times the measured one, though two of LaLuO₃ had a third too little. So a rise in κ that comes from adding either may not be real.", "atoms_in_the_cell": {"Hf": 20, "O": 66, "Zr": 13}, "density_g_per_cm3": 7.919, "youngs_modulus_gpa": 164.191, "mean_coordination": 6.485, "mean_bond_length_angstrom": 2.121, "formation_energy_ev_per_atom": -3.714, "bulk_modulus_gpa": 150.564, "shear_modulus_gpa": 62.276, "failures": [], "structure_from_the_learned_potential": {"cubic_cell_side_angstrom": 10.76, "positions_angstrom": {"Hf": [[10.24, 7.123, 3.448], [10.624, 0.099, 0.747], [6.743, 7.072, 1.511], [1.688, 9.681, 3.258], [5.219, 2.444, 9.792], [10.725, 4.846, 8.248], [2.059, 5.035, 4.248], [3.062, 6.996, 8.716], [6.163, 5.357, 8.895], [9.675, 0.165, 4.589], [10.439, 8.716, 9.084], [2.421, 1.988, 4.996], [7.169, 8.932, 4.691], [4.811, 0.152, 6.813], [9.376, 5.715, 0.184], [10.711, 3.405, 2.149], [5.788, 2.978, 5.827], [2.831, 3.556, 7.791], [6.8, 8.361, 9.093], [7.975, 0.346, 7.681]], "O": [[0.005, 9.012, 4.514], [3.46, 8.477, 2.996], [8.552, 9.303, 8.724], [1.888, 5.51, 7.843], [2.54, 5.357, 2.216], [3.284, 7.461, 6.634], [0.018, 9.81, 7.186], [5.11, 0.435, 1.748], [0.329, 3.241, 7.002], [0.915, 3.272, 4.234], [0.734, 0.843, 5.333], [0.804, 0.053, 9.463], [4.291, 3.421, 0.927], [10.498, 8.928, 0.213], [6.579, 8.599, 2.778], [9.277, 1.555, 6.179], [10.184, 6.653, 9.248], [6.121, 4.66, 6.975], [1.517, 8.216, 8.352], [1.708, 2.704, 1.429], [6.677, 5.236, 2.529], [6.821, 1.28, 9.404], [10.696, 0.033, 2.747], [5.325, 9.622, 5.305], [3.278, 8.471, 10.433], [2.294, 1.653, 7.186], [7.45, 6.723, 7.85], [3.311, 3.188, 3.407], [2.379, 6.171, 10.445], [7.373, 6.413, 10.386], [9.306, 4.166, 9.512], [2.949, 3.952, 5.833], [3.532, 10.139, 8.068], [3.98, 5.872, 4.237], [4.784, 6.483, 1.411], [6.588, 8.862, 0.251], [9.578, 5.23, 6.566], [8.783, 4.074, 1.348], [8.602, 7.321, 4.714], [1.462, 3.489, 9.324], [2.566, 9.407, 5.172], [6.227, 9.869, 7.911], [5.767, 3.204, 3.802], [9.37, 1.388, 8.73], [4.171, 4.453, 9.186], [3.64, 1.286, 10.375], [7.944, 10.564, 3.484], [1.047, 7.854, 2.317], [8.907, 6.932, 1.829], [7.796, 3.981, 5.094], [8.594, 0.159, 0.487], [5.102, 7.096, 8.926], [6.712, 3.791, 10.01], [1.156, 6.713, 4.977], [7.16, 2.019, 1.461], [2.046, 10.532, 1.203], [8.376, 9.931, 5.946], [6.135, 7.197, 5.293], [4.682, 2.376, 7.846], [2.7, 0.664, 3.503], [9.335, 2.427, 3.552], [0.371, 4.91, 0.806], [10.196, 2.095, 0.655], [10.415, 5.13, 3.548], [4.362, 1.564, 5.425], [6.648, 1.358, 6.514]], "Zr": [[9.838, 3.452, 5.383], [2.731, 10.315, 9.868], [4.64, 4.663, 2.663], [4.178, 7.858, 4.897], [6.961, 10.518, 1.63], [2.888, 7.355, 1.364], [7.579, 3.37, 2.873], [8.404, 2.344, 10.461], [1.312, 8.391, 6.236], [3.441, 1.522, 1.844], [2.364, 4.226, 0.226], [0.345, 1.087, 7.488], [7.639, 5.948, 6.004]]}}, "structure_relaxed_by_dft": {"cubic_cell_side_angstrom": 10.681, "positions_angstrom": {"Hf": [[10.09, 6.958, 3.429], [10.585, 0.091, 0.725], [6.683, 7.093, 1.496], [1.646, 9.607, 3.248], [5.223, 2.238, 9.963], [0.021, 4.825, 8.177], [2.347, 4.991, 4.423], [3.029, 6.961, 8.616], [6.06, 5.254, 8.875], [9.553, 0.246, 4.507], [10.398, 8.673, 9.016], [2.442, 1.961, 4.956], [7.108, 8.925, 4.63], [4.764, 0.221, 6.871], [9.284, 5.69, 0.163], [10.606, 3.426, 2.189], [5.694, 2.986, 5.769], [2.854, 3.366, 7.879], [6.767, 8.268, 8.972], [7.937, 0.376, 7.634]], "O": [[10.641, 8.905, 4.449], [3.427, 8.424, 2.954], [8.52, 9.217, 8.631], [1.963, 5.384, 7.754], [2.573, 5.321, 2.287], [3.197, 7.305, 6.483], [0.016, 9.743, 7.074], [4.966, 0.614, 0.831], [0.462, 3.217, 6.908], [0.948, 3.449, 4.224], [0.728, 0.879, 5.198], [0.86, 10.644, 9.385], [4.314, 3.393, 0.999], [10.403, 8.841, 0.236], [6.374, 8.623, 2.739], [9.241, 1.558, 6.185], [10.134, 6.597, 9.19], [6.007, 4.64, 6.947], [1.418, 8.028, 8.15], [1.705, 2.715, 1.535], [6.684, 5.292, 2.583], [6.874, 1.191, 9.383], [10.644, 0.04, 2.712], [5.286, 9.616, 5.292], [3.105, 8.42, 10.357], [2.353, 1.497, 7.107], [7.404, 6.619, 7.82], [3.317, 3.207, 3.466], [2.363, 6.08, 10.346], [7.29, 6.333, 10.318], [9.253, 4.137, 9.417], [3.226, 3.816, 5.924], [3.572, 9.927, 8.113], [4.152, 5.862, 4.232], [4.763, 6.434, 1.34], [6.581, 8.817, 0.207], [9.513, 5.203, 6.527], [8.686, 4.019, 1.263], [8.509, 7.299, 4.664], [1.342, 3.503, 9.295], [2.495, 9.319, 5.143], [6.209, 9.798, 7.835], [5.751, 3.159, 3.715], [9.389, 1.367, 8.707], [4.122, 4.353, 9.216], [3.178, 1.737, 10.116], [7.864, 10.5, 3.374], [1.008, 7.781, 2.324], [8.82, 6.927, 1.783], [7.672, 3.888, 5.14], [8.561, 0.132, 0.507], [5.046, 7.04, 8.853], [6.646, 3.684, 9.956], [1.021, 6.481, 4.841], [7.105, 2.013, 1.501], [2.054, 10.528, 1.21], [8.295, 9.921, 5.866], [6.105, 7.217, 5.337], [4.69, 2.193, 7.937], [2.809, 0.627, 3.479], [9.294, 2.308, 3.576], [0.363, 4.944, 0.916], [10.163, 2.085, 0.699], [9.713, 4.919, 3.567], [4.36, 1.492, 5.361], [6.608, 1.401, 6.492]], "Zr": [[9.795, 3.476, 5.353], [2.813, 10.373, 9.868], [4.694, 4.673, 2.605], [4.185, 7.908, 4.855], [6.895, 10.525, 1.485], [2.799, 7.268, 1.357], [7.6, 3.439, 2.929], [8.396, 2.37, 10.376], [1.203, 8.232, 6.108], [3.351, 1.588, 1.821], [2.373, 4.156, 0.217], [0.356, 1.049, 7.402], [7.547, 5.896, 5.968]]}}, "run_times": ["melt and quench on the learned potential PET-MAD-S 1.6 (with VASP's single points, to correct its pressure), 6 runs (99 to 102 atoms): 3,705 to 4,914 s each on 4 vCPUs (Intel Xeon).", "r²SCAN+rVV10 relaxation in VASP, 6 runs (99 to 102 atoms): 340 to 834 s each on 16 vCPUs (AMD EPYC).", "r²SCAN response to a field in VASP, 4 runs (99 to 102 atoms): 1,452 to 2,367 s each on 16 vCPUs (AMD EPYC).", "r²SCAN+rVV10 force constants in VASP, 4 runs (99 to 102 atoms): 559 to 889 s each on 16 vCPUs (AMD EPYC, Intel Xeon).", "r²SCAN+rVV10 elastic constants in VASP, 6 runs (99 to 102 atoms): 806 to 1,573 s each on 16 vCPUs (AMD EPYC, Intel Xeon).", "HSE06 levels in VASP, 4 runs (99 to 102 atoms): 200 to 443 s each on 16 vCPUs (AMD EPYC, Intel Xeon).", "r²SCAN optical spectrum in VASP, 4 runs (99 to 102 atoms): 737 to 1,005 s each on 16 vCPUs (AMD EPYC, Intel Xeon)."]}